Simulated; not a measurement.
{"formula": "La2MnPt4Sb3", "space_group": "P-4m2", "property": "Mössbauer parameters", "of": {"nucleus": "121Sb"}, "method": {"name": "r²SCAN", "program": "dft", "known_error": "In our tests its isomer shifts missed 16 measured ones by 0.5 mm/s on average, and its quadrupole couplings missed 83 measured ones of various elements, three of them Sb's, by 10% in the median."}, "notes": ["The parameters are for atoms at rest. Velocities are for the γ ray of 37.13 keV. The coupling is eQVzz, for the ground level's tabulated quadrupole moment Q of −543 mb (Stone, IAEA, INDC(NDS)-0833, 2021). A site's number counts its element's sites in the structure's order.", "The hyperfine field rests on the calculated magnetic order, leaves out its orbital and dipolar parts, and isn't given as a value. At Sb in Pd₂MnSb it was 15% too large (Phys. Rev. C 13, OSTI 7362589).", "The isomer shift is against InSb, from the density at the nucleus by a straight line that is fitted to the measured shifts of 16 sites. In our tests that line put InSb itself at +0.47 mm/s, and not at zero. How well it ranks similar crystals hasn't been tested.", "Spin–orbit coupling is left out, which can move the gradients at and beside Pt and Sb. In our tests it moved some heavy elements' by next to nothing, and Bi's in Bi₂Se₃ by over half.", "The gradients are those of the magnetic state, whose order, uneven filling of the orbitals or slight distortion can give a site a gradient or an asymmetry that the structure's symmetry forbids.", "The remaining notes are on the crystal's structure and ground state.", "r²SCAN can give a metal moments that are too large, or that the real one lacks, and can choose the wrong order."], "structure": {"cell": {"a": 4.564, "c": 10.621}, "sites": [["La", "2g", 0, 0.5, 0.2596], ["Mn", "1a", 0, 0, 0], ["Pt", "1c", 0.5, 0.5, 0.5], ["Pt", "1d", 0, 0, 0.5], ["Pt", "2g", 0, 0.5, 0.8771], ["Sb", "1b", 0.5, 0.5, 0], ["Sb", "2g", 0, 0.5, 0.6324]], "relaxed_in": "r²SCAN", "starting_structure": "a calculated one from the Alexandria database"}, "values": {"sites": {"Sb1": {"isomer_shift_mm_per_s": 2.27, "quadrupole_coupling_mm_per_s": 1.0, "Vzz_1e21_V_per_m2": -2.29, "asymmetry": 0, "Vzz_axis": "along c", "contact_hyperfine_field_T": null}, "Sb2": {"isomer_shift_mm_per_s": 2.16, "quadrupole_coupling_mm_per_s": 1.68, "Vzz_1e21_V_per_m2": -3.84, "asymmetry": 0.54, "Vzz_axis": "at right angles to c", "contact_hyperfine_field_T": null}}, "mean_isomer_shift_mm_per_s": 2.19}, "ground_state": {"method": "r²SCAN", "program": "dft", "energy_above_hull_meV_per_atom": 67, "magnetic_order": "antiferromagnetic"}, "notes_on_the_results": {"notes": ["At Sb1 the calculation gives a contact hyperfine field of zero.", "At Sb2 the calculation gives a contact hyperfine field of zero.", "By Löwdin's projections, Sb1's valence shell holds 1.57 s and 3.68 p electrons, of which the p orbital along the axis of Vzz holds 1.20 electrons, and the two across it 1.24 each on average; Sb2's valence shell holds 1.54 s and 3.53 p electrons, of which the p orbital along the axis of Vzz holds 1.21 electrons, and the two across it 1.16 each on average. These counts move charge from anions to cations, so they compare only between sites with like neighbours, and to about 0.03 electron. In our tests an imbalance of under 0.2 electron followed the gradient poorly. In a few test crystals an s electron was worth about −19 mm/s of shift, and a p electron +1."]}, "run_times": {"this_property": ["r²SCAN single point with electric field gradients, 2 runs (20 atoms, spin-polarised): 61 s (243 k-points) and 1.9 min (392 k-points) on 16 vCPUs (Intel Xeon).", "r²SCAN single point (20 atoms, 256 k-points, spin-polarised): 73 s on 16 vCPUs (AMD EPYC).", "Together these used 66 vCPU-minutes."]}}